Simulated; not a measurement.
{"formula": "MoSeS", "space_group": "R3m", "property": "band gap", "method": {"name": "HSE06, without phonons or spin–orbit coupling, but for the values that name the coupling", "program": "dft", "known_error": "In our tests on 150 semiconductors to which it gave 1 to 4 eV, HSE06 missed the measured gap by 0.3 eV on average, and was up to about 1 eV too narrow in ionic ones."}, "notes": ["HSE06's band edges were sought on its k-mesh, at points where the ground state's bands lie at or near their edges, and where its own levels pointed to a narrower gap. So a place that symmetry doesn't fix is usually taken from those bands, and is only rough.", "Coordinates of k are in the reciprocal axes of the conventional cell."], "values": {"band_gap_eV": 1.37, "gap_type": "indirect", "valence_top_at": "zone-boundary point k = (0, 0, 1.5)", "conduction_bottom_at": "near k = (0.18, 0.18, 0)", "least_direct_gap_eV": 2.01, "least_direct_gap_at": "near k = (0.33, 0.33, 0)", "band_gap_with_spin_orbit_eV": 1.35}, "measured": ["Measured on MoSSe (P3m1): band gap 1.96 eV (film, 1 layer, 13 K, scanning tunnelling spectroscopy).", "Measured on MoSeS (P3m1): optical gap 1.78 eV (film, 1 layer, 0 K, photoluminescence of the neutral exciton).", "Measured on MoSSe (P3m1): optical gap 1.68 eV (film, 1 layer, photoluminescence)."], "structure": {"cell": {"a": 3.241, "c": 19.07}, "sites": [["Mo", "3a", 0, 0, 0], ["Se", "3a", 0, 0, 0.2447], ["S", "3a", 0, 0, 0.4131]], "relaxed_in": "r²SCAN+rVV10", "starting_structure": "a calculated one from the Open Quantum Materials Database"}, "ground_state": {"method": "r²SCAN+rVV10", "program": "dft", "energy_above_hull_meV_per_atom": 7, "band_gap_eV": 0.94, "magnetic_order": "none"}, "notes_on_the_results": {"notes": ["The gap with spin–orbit coupling is HSE06's, less the 0.02 eV that the coupling takes from the gap in r²SCAN on this structure."]}, "run_times": {"this_property": ["HSE06 single point with band energies (3 atoms, 432 k-points, bands at 3 k-points): 16 s on 16 vCPUs (AMD EPYC).", "r²SCAN single point, 2 runs (3 atoms): 3 s (196 k-points) and 4 s (722 k-points) on 4 vCPUs (AMD EPYC).", "r²SCAN single point with band energies, 2 runs (3 atoms, 196 k-points): 4 s (bands at 37 k-points) and 6 s (bands at 151 k-points) on 4 vCPUs (AMD EPYC).", "r²SCAN+SOC single point with band energies (3 atoms, 196 k-points, with a search for the band edges over many further k-points): 10 s on 4 vCPUs (AMD EPYC).", "Together these used 6.1 vCPU-minutes.", "Of these, the runs added for a study of the band edges with spin–orbit coupling (methods run: r²SCAN, r²SCAN+SOC) used 1.8 vCPU-minutes.", "A calculation may also rest on runs that weren't added for it."]}}